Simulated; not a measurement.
{"formula": "Y10Ge3Si3", "space_group": "P-62m", "property": "optical response and colour of a metal", "method": {"name": "r²SCAN", "program": "dft", "known_error": "In our tests on 21 metals, its reflectance near 633 nm missed the measured one by 4 percentage points in the median, but by 19 to 28 in copper, TiN and AuAl₂, and in an earlier test by 38 in VN."}, "notes": ["The spectrum is that of independent particles, without local fields or spin–orbit coupling. The free electrons' damping isn't calculated, but taken as 0.1 eV. The transitions between bands are smeared by 0.1 eV, and their lifetimes, which would smooth peaks and dips, are left out.", "A reflectance is a flat surface's at normal incidence, and the colour is that of its mirror reflection in daylight. They and ε are means over polarisations. The film is free-standing and has that mean ε, and the sunlight is AM1.5G. The sphere is far smaller than the wavelength, and a value for a range is a mean over photon energy.", "The lowest plasmon is taken as the first energy at which ε₁ rises through zero with an ε₂ under 2, or under 5 if that zero is sharp. The strongest peak of energy loss can lie far higher. Over 8 eV ε₁ often grazes zero, so the plasmon can be many eV wide, and another zero could have counted. Its energy hasn't been tested against measurement."], "values": {"unscreened_plasma_energy_of_free_electrons_eV": 1.67, "polarisation_of_plasmon_and_onset": "none, as they are those of the mean ε", "lowest_plasmon_eV": 14.32, "interband_onset_eV": null, "reflectance_percent": {"450 nm": 48, "550 nm": 44, "633 nm": 47, "650 nm": 47}, "permittivity_at_633_nm": {"ε1": 5.1, "ε2": 17}, "interband_ε2": {"0.5 eV": 20, "0.75 eV": 19, "1 eV": 14, "1.25 eV": 16, "1.5 eV": 21, "2 eV": 17, "3 eV": 12, "5 eV": 9.0}, "colour_CIELAB": {"L*": 73, "a*": 3, "b*": -2, "C*": 3}, "sunlight_absorbed_by_an_opaque_piece_percent": 53, "daylight_through_a_10_nm_film_percent": 29, "width_of_hyperbolic_range_eV": 0.0, "absorption_of_a_small_sphere_in_water_um2_per_um3": {"400 to 700 nm": 15, "700 to 1350 nm": 4.6}, "mean_interband_ε2_from_800_to_2500_nm": 17}, "structure": {"cell": {"a": 8.475, "c": 6.421}, "sites": [["Y", "3f", 0.2433, 0, 0], ["Y", "3g", 0.7569, 0, 0.5], ["Y", "4h", "1/3", "2/3", 0.2523], ["Ge", "3f", 0.6064, 0, 0], ["Si", "3g", 0.3934, 0, 0.5]], "relaxed_in": "r²SCAN", "starting_structure": "a calculated one from the Materials Project"}, "ground_state": {"method": "r²SCAN", "program": "dft", "energy_above_hull_meV_per_atom": 0, "magnetic_order": "none"}, "notes_on_the_results": {"notes": ["The free electrons' plasma energy is 1.67 eV (1.7 across c and 1.6 along c). The mean ε₁ first rises through zero at 0.47 eV, but with an ε₂ of 24 that is too damped to count as a plasmon. The lowest zero that is sharp, or has little loss, is the plasmon at 14.32 eV.", "Up to 8 eV, the mean ε₂ of the transitions between bands has a local peak of 23 at 1.6 eV. It is already over 1 at 0.3 eV, the lowest energy that is looked at, so no onset is given. A clear window, in which it stays under 1 just above the plasmon, is looked for only where the plasmon lies under 5 eV.", "At 633 nm, depending on the polarisation, it reflects 46% across c and 49% along c, a contrast of 3 points.", "The absorption of a small sphere of it in water has no strong, clear peak between 0.5 and 5 eV, but rises to 51 μm² per μm³ by 5 eV. The sphere's plasmon needs ε₁ near −3.5 and a small ε₂.", "From 3.18 eV to 4.09 eV, ε₁ is negative for one polarisation and positive for another, and that is the widest of several such stretches. But to count as hyperbolic it has to be larger in size than ε₂ in both, and no such range is 0.05 eV wide. Within that stretch it comes nearest at 3.64 eV, where ε is 3.2 + 8.6i across c and −4.0 + 8.9i along c."]}, "run_times": {"this_property": ["r²SCAN single point with independent-particle optics (16 atoms, 175 k-points, 245 bands, k·p interpolation between the k-points): 2.8 min on 4 vCPUs (AMD EPYC)."]}}